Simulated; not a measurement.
{"formula": "Ba2MgWO6", "space_group": "Fm-3m", "property": "Seebeck coefficient against doping and temperature", "of": {"carriers": "electrons"}, "method": {"name": "Boltzmann equation at a constant relaxation time, on r²SCAN's bands with spin–orbit coupling", "program": "The DFT code and BoltzTraP2 26.3.1"}, "notes": ["BoltzTraP2 interpolated the bands from 59 k-points that symmetry leaves distinct, and misses further points near the edges by about 1 meV.", "Each mass is that of one parabolic band with as many electrons and the same conductivity or Seebeck coefficient.", "While one sign of carrier conducts, the coefficient depends on how the relaxation time changes with energy, and not on its length. The second set of values has scattering in proportion to the density of states, which in doped crystals missed measurements by more, nearly always falling short, and sometimes had the wrong sign.", "Doping only moves the Fermi level in the static crystal's bands, which is crude at 10²¹ per cm³. Phonon drag and polarons are left out, and whether the crystal can be so doped or so heated isn't calculated.", "The remaining notes are on the crystal's structure and ground state.", "In a wide-gap oxide of Ti, V, Nb, Ta, Mo or W, the gap in r²SCAN is typically 0 to 15% below the measured edge of absorption, by our tests."], "caution": "Some of these results are doubtful; see the notes after them.", "structure": {"cell": {"a": 8.113}, "sites": [["Ba", "8c", 0.25, 0.25, 0.25], ["Mg", "4a", 0, 0, 0], ["W", "4b", 0.5, 0.5, 0.5], ["O", "24e", 0.262, 0, 0]], "relaxed_in": "r²SCAN", "starting_structure": "a measured one from the Crystallography Open Database"}, "values": {"net_doping_per_cm3": [1e+18, 1e+19, 1e+20, 1e+21], "seebeck_coefficient_microvolt_per_K": {"300 K": [-640, -442, -249, -93], "600 K": [-732, -534, -337, -154], "900 K": [-777, -579, -381, -188]}, "seebeck_coefficient_with_scattering_by_density_of_states_microvolt_per_K": {"300 K": [-584, -387, -197, -48], "600 K": [-671, -473, -277, -96], "900 K": [-721, -522, -325, -135]}, "conductivity_over_relaxation_time_1e18_per_ohm_m_s": {"300 K": [0.022, 0.22, 2.2, 19], "600 K": [0.019, 0.19, 1.9, 17], "900 K": [0.015, 0.15, 1.5, 14]}, "fermi_level_above_the_conduction_band_bottom_eV": {"300 K": [-0.13, -0.07, 0.0, 0.1], "600 K": [-0.31, -0.2, -0.07, 0.07], "900 K": [-0.53, -0.35, -0.17, 0.03]}, "conductivity_mass_in_electron_masses": {"300 K": [1.3, 1.3, 1.3, 1.4], "600 K": [1.5, 1.5, 1.5, 1.7], "900 K": [1.8, 1.8, 1.8, 2.0]}, "seebeck_mass_in_electron_masses": {"300 K": [3.1, 3.1, 3.1, 3.3], "600 K": [3.2, 3.2, 3.2, 3.2], "900 K": [3.0, 3.0, 3.0, 2.9]}, "highest_power_factor_over_relaxation_time_1e10_W_per_m_K2_s": {"300 K": 18, "600 K": 40, "900 K": 49}, "doping_at_that_power_factor_per_cm3": {"300 K": 5e+20, "600 K": 9e+20, "900 K": 1e+21}, "seebeck_coefficient_at_that_power_factor_microvolt_per_K": {"300 K": -136, "600 K": -162, "900 K": -188}, "gap_of_these_bands_eV": 3.3}, "ground_state": {"method": "r²SCAN", "program": "dft", "energy_above_hull_meV_per_atom": 0, "magnetic_order": "none"}, "notes_on_the_results": {"notes": ["The bands have a gap of 3.30 eV, against a gap of 3.33 eV without spin–orbit coupling.", "Within 0.3 eV of their bottom, the conduction bands have minima at X (3 valleys) and at Γ (one valley, 0.21 eV higher). Valleys with a barrier of under 15 meV between them count as one.", "The highest power factor is sought among the dopings of 10¹⁷ to 10²¹ per cm³ that give the coefficient the carriers' own sign, and leave the Fermi level within 0.5 eV of the gap. At 900 K it is still rising at one of those limits."], "on_the_method": {"known_error": "In our only tests with gaps over 1 eV in r²SCAN, on three oxides and TiCoSb, whose gaps reach 2.2 eV, it fell short of all 14 measured coefficients, typically by a third."}}, "run_times": {"this_property": ["r²SCAN+SOC single point with band energies (10 atoms, 4×4×4 k-mesh, bands at 20 k-points): 19 s on 4 vCPUs (AMD EPYC).", "r²SCAN+SOC single point with band energies (10 atoms, 4×4×4 k-mesh, bands at 67 k-points): 13 s on 16 vCPUs (AMD EPYC).", "BoltzTraP2, band interpolation and Boltzmann transport (10 atoms, 12 bands, 59 irreducible k-points): 7 s on 4 vCPUs (AMD EPYC).", "BoltzTraP2, band interpolation and search for valleys (10 atoms, 12 bands, 59 irreducible k-points): 3 s on 4 vCPUs (AMD EPYC).", "Together these used 5.4 vCPU-minutes."]}}